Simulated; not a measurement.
{"title": "H₂O breaking the Ge–Ge back bond of (*Ge)(*GeH)₂GeH, on Ge(110), with one H on each top Ge atom", "sort": "cleavage of a back bond", "process": "chemical etching, by neutral molecules or atoms in a vacuum, with no ions, light or solvent", "equation": "(*Ge)(*GeH)₂GeH + H₂O(g) → (*GeH)₂GeH(OH) + *GeH", "notation": "A star marks an atom that is bound to the rest of the solid, a dot a dangling bond, and (g) one molecule or atom in the gas.", "surface": "Ge(110), with one H on each top Ge atom.", "molecules": ["H₂O, water"], "series": [{"series": "A molecule breaks one of a surface atom's bonds (the proton's relay: none; the surface: Ge(110), with one H on each top Ge atom; the site: 1; the bond: to *Ge (a back bond); the atom's end groups: H; the atom's bonds to the solid: 3)", "what_changes": "the etchant", "here": "H₂O"}, {"series": "A molecule breaks one of a surface atom's bonds (the etchant: H₂O; the surface: Ge(110), with one H on each top Ge atom; the site: 1; the bond: to *Ge (a back bond); the atom's end groups: H; the atom's bonds to the solid: 3)", "what_changes": "the proton's relay", "here": "none"}, {"series": "A molecule breaks one of a surface atom's bonds (the etchant: H₂O; the proton's relay: none; the surface: Ge(110), with one H on each top Ge atom; the site: 1; the atom's end groups: H; the atom's bonds to the solid: 3; the kind of bond: one to the solid)", "what_changes": "the bond", "here": "to *Ge (a back bond)"}, {"series": "A molecule breaks one of a surface atom's bonds (the etchant: H₂O; the proton's relay: none; the surface: Ge(110), with one H on each top Ge atom; the site: 1; the bond: to *Ge (a back bond); the atom's bonds to the solid: 3)", "what_changes": "the atom's end groups", "here": "H"}, {"series": "A molecule breaks one of a surface atom's bonds (the etchant: H₂O; the proton's relay: none; the atom's end groups: H; the atom's bonds to the solid: 3; the kind of bond: one to the solid)", "what_changes": "the surface and its site, and where an atom has unlike bonds the one that breaks", "here": "Ge(110), with one H on each top Ge atom; site 1; (*Ge)(*GeH)₂GeH; bond to *Ge (a back bond)"}], "method": {"slab": "The slab was cut from the bulk crystal, with 5 atomic layers and an H-capped back. The lowest layer and its H are held. For this record DFT relaxed all but the 24 held atoms of the slab's 84 (Ge₆₀H₂₄), in a periodic cell of 12.00 by 11.31 Å at 90° (1.36 nm²) that is 25 Å high. The cell's sides and the held atoms' places were set beforehand, with our DFT code, another plane-wave PAW code.", "dft": "Plane-wave PAW DFT in VASP 6.6.1, with a cutoff of 500 eV, a 2×2 mesh of k-points shifted from Γ by 0.5 and 0.5 of a step, Gaussian smearing of 0.01 eV and a dipole correction. Each gas is one molecule in a box, at the same cutoff. The PAW datasets are VASP's Ge_GW, Ge_d, H_GW and O_GW_new, whose projectors are applied in real space on slabs. Of an element's two, the one with the d shell as valence is for its atoms in the bonds that the search named, those that leave, those bound to N, O or F before the step, and a gas's. Structures were converged on r²SCAN+rVV10's own forces, to 0.045 eV/Å unless a doubt says otherwise, by our optimiser, in which a learned potential only chooses the next point. A few later relaxations took BFGS steps instead. Each energy is then a single point from a fresh start, with its total moment held at a whole number. Where a closed shell on a slab had orbitals that polarise easily, or a narrow gap, a start with opposed moments was tried too, and a triplet if that won, if the gap was narrow or, in r²SCAN+rVV10, if one atom had filled and empty levels close together. A molecule with a small gap was tried at other total moments. Other methods began from r²SCAN+rVV10's moments, and on a slab kept an open shell's total. The lowest state is given, and that search can miss a lower one. The values in HSE06-D3(BJ), rev-vdW-DF2 and RPBE are such single points on r²SCAN+rVV10's structures, and not those methods' own minima or saddles. RPBE has no dispersion term, so can put a state that dispersion binds, as it does a large adsorbed molecule, far too high. Short launches in RPBE start each run, seed its spins, and print the charges of r²SCAN+rVV10's orbitals, which they then hold still. Their energies and forces, of which VASP can warn, aren't used. HSE06's exact exchange is on VASP's coarser grid (PRECFOCK = Fast), which by an estimate puts about 1% of such cases off by 0.02 to 0.05 eV, or over 10% of a small value.", "search": "Paths were searched with the potential PET-MAD (PET-MAD-S 1.6, learned from r²SCAN without spin), with D3(BJ) added. From 1 choice of reacting atoms it relaxed 96 poses with the bonds half made, tried to climb from 2 of them to saddles, and drove the bonds from 10 other starts, and found 11 paths, repeats included. 3 of the lowest paths were then tried in DFT. The record gives one that runs downhill from the gas if there is one, and otherwise the lowest, preferring those without side reactions. Each saddle has a negative curvature in DFT, and was followed down on both sides. A lower path, or another reaction altogether, may exist. Any barrier between the gas and the path's start wasn't searched for in DFT. Beside those counts, a second search from 21 new starts, with another learned potential, offered DFT two further paths. The path that is given came from it. The lowest product was also sought by a second search, from new starts.", "clusters": "A value “on a cluster” is the slab's in HSE06-D3(BJ), plus the named method's less HSE06-D3(BJ)'s on H18Ge7O, which is cut from each structure around the reacting atoms, with H on its 13 cut bonds. A gas is its own cluster. Those runs are PySCF's, all-electron and scalar-relativistic (X2C), with density fitting and no counterpoise correction. The functionals are in x2c-TZVPPall with added diffuse functions, and the VV10 and rVV10 terms are evaluated on densities that were converged without them. Whatever the cluster leaves out, such as most of a molecule's binding by dispersion, stays the hybrid's. As a test of the cut, the change from r²SCAN+rVV10 to HSE06-D3(BJ) in the reaction energy differs by 0.03 eV between cluster and slab, or 6% of that value. In six steps of deposition, ωB97M-V's values on a cluster lay a mean 0.07 eV (6%) from its values on the whole slab in our DFT code, mostly binding more, and 0.19 eV (25%) for one adsorption.", "zero_point_terms": "They are harmonic, from the vibrations of 13 atoms at and around the reacting bonds, with all the others held. DFT's are from central differences of 0.03 Å, which soften the turning of an X–H, so that a free H₂'s or HF's reads up to about 200i cm⁻¹. "}, "known_errors": ["Where 17 saddles from the same search were set against experiments, mostly for small molecules on silicon and metals, r²SCAN+rVV10's energy from the gas was off by 0.38 eV on average (70% of their mean size), and too low in 16. Against seven measured activation energies of eliminations from silanes, halodisilanes and germanes in the gas, r²SCAN+rVV10 with zero-point terms was off by 0.18 eV on average (8%), and missed our mark on the changes between like reactions (0.28 eV off, or about 100% of their mean size). On those molecules ωB97M-V (7%) and CCSD(T) (5%) met our marks. The highest step of one atom's removal didn't predict the measured activation energies of eight whole etches of Si and SiO₂, and missed our mark. Three of those, all by halogens or their atoms, had a stage for which no path to a stable product was found, and the other five were off by 0.8 eV on average (about 80%). These checks, and any counts of repeated searches, are from calculations in our DFT code, another code. The quickest 26 of 28 steps that were searched afresh in both codes had the same sort of outcome, though in one a search found only a part of the path. Their r²SCAN+rVV10 barriers and other energies differed by a mean 0.018 eV (under 2%), and by at most 0.05 eV but for two reaction energies (0.13 and 0.28 eV), whose searches probably found different products. The other 2 weren't compared.", "In a random 44 steps with a whole barrier, a harder search from another seed moved that by a mean 0.04 eV (3%), and lowered no highest saddle by over 0.05 eV, but in two it found only a barrier 0.3 or 0.5 eV (5 or 48%) higher. Of eight with a partial or stray path, it lowered one by 1.05 eV (75% of those barriers' mean). Of 11 with no barrier, it gave a saddle in one. ", "Energies are electronic ones, extrapolated to no smearing, with no zero-point, thermal or entropy terms and no spin–orbit coupling. They hold for this slab and coverage, and the slab's size wasn't varied for this case."], "doubts": ["Some of these results are doubtful; see the notes after them."], "reacting_bonds": {"mechanism_searched": "The reacting Ge atom gains OH, and the Ge atom from which it parts gains H.", "site_and_mechanism": "directly", "bonds_to_form": ["Ge49–O85", "Ge45–H86"], "bonds_to_break": ["O85–H86", "Ge49–Ge45"]}, "outcome": "One saddle was found on the path.", "values": [{"quantity": "barrier, for a later part of the step", "definition": "The energy of the saddle less that of the adsorbed complex. The path itself starts 1.38 eV above the latter, and no barrier between those two was calculated.", "eV": {"r²SCAN+rVV10": 1.4, "HSE06-D3(BJ)": 1.57, "rev-vdW-DF2": 1.24, "RPBE": 1.46, "ωB97M-V on a cluster": 1.63}, "agreement": "The slab's 3 methods with dispersion span 0.33 eV, or 24% of r²SCAN+rVV10's value.", "zero_point_term_to_add_eV": {"r²SCAN+rVV10": -0.08}}, {"quantity": "saddle's energy from the gas, for a later part of the step", "definition": "The energy of the saddle less that of the reactants apart. It's negative where the saddle lies below the gas's level.", "eV": {"r²SCAN+rVV10": 1.25, "HSE06-D3(BJ)": 1.45, "rev-vdW-DF2": 1.1, "RPBE": 1.5, "ωB97M-V on a cluster": 1.5}, "agreement": "The slab's 3 methods with dispersion agree on the sign, and span 0.35 eV, or 28% of r²SCAN+rVV10's value. RPBE, without dispersion, has the same sign as r²SCAN+rVV10.", "zero_point_term_to_add_eV": {"r²SCAN+rVV10": -0.05}}, {"quantity": "reverse barrier, for a part of the step", "definition": "The energy of the saddle less that of the path's end.", "eV": {"r²SCAN+rVV10": 0.65, "HSE06-D3(BJ)": 0.71, "rev-vdW-DF2": 0.54, "RPBE": 0.68, "ωB97M-V on a cluster": 0.86}, "agreement": "The slab's 3 methods with dispersion span 0.17 eV, or 26% of r²SCAN+rVV10's value.", "zero_point_term_to_add_eV": {"r²SCAN+rVV10": -0.03}}, {"quantity": "largest rise, for a part of the step", "definition": "Each method's own largest rise from one state to a later one, between the reactants and the products, among the states that it calculated. In r²SCAN+rVV10 it's from the adsorbed complex to the saddle.", "eV": {"r²SCAN+rVV10": 1.4, "HSE06-D3(BJ)": 1.57, "rev-vdW-DF2": 1.24, "RPBE": 1.5, "ωB97M-V on a cluster": 1.63}, "agreement": "The slab's 3 methods with dispersion span 0.33 eV, or 24% of r²SCAN+rVV10's value.", "zero_point_term_to_add_eV": {"r²SCAN+rVV10": -0.08}}, {"quantity": "adsorption energy", "definition": "The energy of the adsorbed complex less that of the reactants apart. It's negative where the gas binds, before it reacts. Only places near the reacting sites were searched.", "eV": {"r²SCAN+rVV10": -0.15, "HSE06-D3(BJ)": -0.13, "rev-vdW-DF2": -0.13, "RPBE": 0.04, "ωB97M-V on a cluster": -0.13}, "agreement": "The slab's 3 methods with dispersion agree on the sign, and span 0.02 eV, or 13% of r²SCAN+rVV10's value. RPBE, without dispersion, has the opposite sign to r²SCAN+rVV10.", "zero_point_term_to_add_eV": {"r²SCAN+rVV10": 0.03}}, {"quantity": "reaction energy", "definition": "The energy of the path's end less that of the reactants apart. It's negative where the step releases energy. The product is the minimum in which this path ends, and may not be the lowest.", "eV": {"r²SCAN+rVV10": 0.59, "HSE06-D3(BJ)": 0.74, "rev-vdW-DF2": 0.56, "RPBE": 0.82, "ωB97M-V on a cluster": 0.63}, "agreement": "The slab's 3 methods with dispersion agree on the sign, and span 0.18 eV, or 31% of r²SCAN+rVV10's value. RPBE, without dispersion, has the same sign as r²SCAN+rVV10.", "zero_point_term_to_add_eV": {"r²SCAN+rVV10": -0.03}}, {"quantity": "reaction energy to the lowest product found", "definition": "The same equation's energy, to the lowest product found, which another step's search on this surface had reached, and DFT relaxed again here. No path to that product was calculated. This case's series take this value. Its route or site: directly. In it Ge45 is bonded to H86, Ge28, Ge37 and Ge39; Ge49 is bonded to H73, O85, Ge57 and Ge55; O85 is bonded to H87 and Ge49; H86 is bonded to Ge45.", "eV": {"r²SCAN+rVV10": 0.52, "HSE06-D3(BJ)": 0.66, "rev-vdW-DF2": 0.48, "RPBE": 0.69}, "agreement": "The slab's 3 methods with dispersion agree on the sign, and span 0.18 eV, or 35% of r²SCAN+rVV10's value. RPBE, without dispersion, has the same sign as r²SCAN+rVV10."}], "notes": ["No rate is given, since the barrier or the vibrations that were calculated don't support one."], "states": {"about": "All of these are r²SCAN+rVV10's, unless a key names another method. An atom's number is its place in the cell, and a bonded neighbour is any atom within about 1.3 times the sum of the covalent radii, which at a saddle can be a mere contact. Energies count from the surface before the step, with any arriving gas far away. An imaginary wavenumber is from DFT's curvature along a direction that the optimiser's model gave, so its size is roughly a lower limit. Stiff vibrations are the harmonic ones above 1300 cm⁻¹, of the atoms around the reacting bonds alone. A slab's gap and edges are those of the whole thin slab at its k-points, surface states and underside included, so they aren't the material's own. Those points omit Γ, so they can overstate even the slab's gap, and serve only to compare states. Where a molecule has no bound empty level, its LUMO is a state of its box. The dipole is the whole cell's, and is positive where its positive end is on top. Bader's charges are left out where their basins were doubtful, and on a slab with covalent bonds between like atoms, where their signs can mislead. Hirshfeld's are on another scale, and are usually several times smaller. ", "in_order": [{"state": "the surface before the step", "is": "a minimum", "lengths_Å": {"Ge49–Ge45": 2.43}, "stiff_vibrations_per_cm": [2040, 2063, 2066], "bonded_neighbours_Å": {"Ge45": "Ge49 2.43, Ge28 2.44, Ge37 2.45, Ge39 2.45", "Ge49": "H73 1.54, Ge55 2.43, Ge57 2.43, Ge45 2.43"}, "hirshfeld_charges_e": {"Ge45": 0.0, "Ge49": 0.06}, "gap_eV": {"r²SCAN+rVV10": 2.13, "HSE06-D3(BJ)": 2.47}, "band_edges_from_the_vacuum_eV": {"r²SCAN+rVV10": {"highest_filled": -4.97, "lowest_empty": -2.84}, "HSE06-D3(BJ)": {"highest_filled": -5.14, "lowest_empty": -2.67}}, "dipole_e_Å": 0.0}, {"state": "the arriving gas", "is": "a molecule of H₂O", "lengths_Å": {"O85–H86": 0.96}, "stiff_vibrations_per_cm": [1629, 3778, 3882], "bonded_neighbours_Å": {"O85": "H86 0.96, H87 0.96", "H86": "O85 0.96"}, "hirshfeld_charges_e": {"O85": -0.31, "H86": 0.15}, "homo_lumo_gap_eV": {"r²SCAN+rVV10": 7.19, "HSE06-D3(BJ)": 7.95}}, {"state": "the adsorbed complex", "is": "a minimum off the path, the lowest that was found with the gas whole, which may lie at another site", "energy_eV": -0.15, "lengths_Å": {"O85–H86": 0.96, "O85–Ge57": 3.5, "H86–H75": 2.4}, "stiff_vibrations_per_cm": [1628, 2031, 2062, 2086, 3758, 3863], "bonded_neighbours_Å": {"Ge57": "H81 1.54, Ge49 2.43, Ge51 2.43, Ge40 2.45", "H75": "Ge51 1.55", "O85": "H87 0.96, H86 0.96", "H86": "O85 0.96"}, "hirshfeld_charges_e": {"Ge57": 0.07, "H75": -0.06, "O85": -0.28, "H86": 0.14}, "gap_eV": {"r²SCAN+rVV10": 2.12, "HSE06-D3(BJ)": 2.47}, "dipole_e_Å": -0.02}, {"state": "the path's start", "is": "a minimum", "energy_eV": 1.24, "lengths_Å": {"Ge49–O85": 1.97, "Ge45–H86": 2.01, "O85–H86": 1.07, "Ge49–Ge45": 3.73}}, {"state": "the saddle", "is": "a saddle", "energy_eV": 1.25, "lengths_Å": {"Ge49–O85": 1.92, "Ge45–H86": 1.84, "O85–H86": 1.19, "Ge49–Ge45": 3.82}, "angles_deg": {"H86–O85–Ge49": 98, "Ge45–Ge49–O85": 52, "O85–H86–Ge45": 179, "Ge49–Ge45–H86": 29}, "imaginary_wavenumber_per_cm": 528, "stiff_vibrations_per_cm": [1347, 2043, 2045, 2061, 3663], "bonded_neighbours_Å": {"Ge45": "H86 1.84, Ge28 2.45, Ge39 2.45, Ge37 2.45", "Ge49": "H73 1.54, O85 1.92, Ge55 2.45, Ge57 2.45", "O85": "H87 0.97, H86 1.19, Ge49 1.92", "H86": "O85 1.19, Ge45 1.84"}, "hirshfeld_charges_e": {"Ge45": -0.06, "Ge49": 0.23, "O85": -0.19, "H86": 0.03}, "gap_eV": {"r²SCAN+rVV10": 1.87, "HSE06-D3(BJ)": 2.23}, "dipole_e_Å": 0.2}, {"state": "the path's end", "is": "a minimum", "energy_eV": 0.59, "lengths_Å": {"Ge49–O85": 1.8, "Ge45–H86": 1.53, "O85–H86": 2.47, "Ge49–Ge45": 4.06}, "stiff_vibrations_per_cm": [2024, 2045, 2050, 2103, 3779], "bonded_neighbours_Å": {"Ge45": "H86 1.53, Ge28 2.42, Ge39 2.44, Ge37 2.44", "Ge49": "H73 1.55, O85 1.80, Ge55 2.45, Ge57 2.46", "O85": "H87 0.96, Ge49 1.80", "H86": "Ge45 1.53"}, "hirshfeld_charges_e": {"Ge45": 0.05, "Ge49": 0.24, "O85": -0.31, "H86": -0.07}, "gap_eV": {"r²SCAN+rVV10": 2.14, "HSE06-D3(BJ)": 2.48}, "dipole_e_Å": -0.06}]}, "structures": {"about": "Positions in Å of the reacting groups and the atoms that hold them, with the vacuum along +z. The minima and saddles are r²SCAN+rVV10's. The slab is periodic in its plane, so two bonded atoms may be printed a cell apart.", "the path's start": "Ge28 5.99 1.37 11.28; Ge37 4.08 -1.40 13.20; Ge39 7.91 -1.39 13.18; Ge45 5.99 0.13 13.40; Ge49 6.02 2.48 16.30; Ge55 3.85 3.04 15.32; Ge57 8.18 3.06 15.30; H73 6.04 2.70 17.83; O85 5.98 0.51 16.45; H86 5.97 0.29 15.40; H87 6.81 0.12 16.79", "the saddle": "Ge28 6.00 1.38 11.29; Ge37 4.06 -1.41 13.20; Ge39 7.94 -1.40 13.19; Ge45 6.00 0.08 13.36; Ge49 6.01 2.48 16.33; Ge55 3.85 3.06 15.34; Ge57 8.17 3.09 15.33; H73 6.03 2.70 17.86; O85 5.97 0.56 16.35; H86 5.98 0.39 15.18; H87 6.78 0.15 16.69", "the path's end": "Ge28 6.00 1.41 11.19; Ge37 4.00 -1.42 13.23; Ge39 8.00 -1.42 13.22; Ge45 6.00 -0.04 13.13; Ge49 6.00 2.32 16.44; Ge55 3.90 3.00 15.37; Ge57 8.11 3.00 15.36; H73 6.02 3.00 17.83; O85 5.88 0.55 16.77; H86 6.01 0.91 14.33; H87 6.74 0.17 16.99"}, "notes_on_the_results": {"doubts": ["The path's start lies 1.38 eV above the adsorbed complex. No path up to it was converged, so a higher saddle may lie there.", "At the path's start Ge45–Ge49 parted already. No saddle was located for that, and one may lie higher."]}, "run_times": ["search for the step's paths with the learned potential PET-MAD and D3(BJ) (87 atoms): 1,665 s on 16 vCPUs (Intel Xeon).", "starts for a second search with the learned potential PET-MAD and D3(BJ) (87 atoms): 277 s on 8 vCPUs (AMD EPYC).", "searches for saddles and their ends with a learned potential, and not DFT (87 atoms): 54 s on one shared H100.", "single points on a second search's paths with the learned potential PET-MAD and D3(BJ) (87 atoms): 90 s on 4 vCPUs (AMD EPYC).", "search for the lowest product with the learned potential PET-MAD and D3(BJ) (87 atoms): 242 s on 16 vCPUs (AMD EPYC).", "first guesses at the step's saddles with the learned potential PET-MAD and D3(BJ) (87 atoms): 464 s on 16 vCPUs (AMD EPYC).", "relaxations with a learned potential, and not DFT (87 atoms): 23 s on one shared H100.", "checks of the proposed structures with the learned potential PET-MAD and D3(BJ) (87 atoms): 16 s on 8 vCPUs (Intel Xeon).", "single points of a molecule or a capped cluster in HSE06-D3(BJ), ωB97M-V, r²SCAN+rVV10, in a triple-zeta basis, in PySCF, 4 runs (23 to 26 atoms): 214 to 341 s each on 16 vCPUs (AMD EPYC, Intel Xeon).", "single points of a molecule or a capped cluster in HSE06-D3(BJ), ωB97M-V, r²SCAN+rVV10, in a triple-zeta basis, in PySCF (3 atoms): 12 s on 8 vCPUs (AMD EPYC)."]}